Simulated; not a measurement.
{"formula": "Ti3NbO8", "space_group": "P2/m", "property": "surface energy and work function", "of": {"face": "(0 0 1)", "terminations": ["O, with Nb at 0.96 Å beneath it as cut", "O, with Ti at 0.97 Å beneath it as cut"]}, "method": {"name": "r²SCAN+U (U = 1.4 eV on Ti) on a slab", "program": "dft", "known_error": "In our r²SCAN tests on four faces of Fe and Ni, work functions were 0.25 to 1.0 eV too low, and Fe's mean surface energy matched measurement; other magnets' are untested. No slab in those tests had a U."}, "notes": ["The slab was started in the crystal's magnetic order, and no other was tried at the face.", "The surface stress is rough: in our test on one face of a metal, it went from 0.8 to 1.9 N/m with the mesh and the thickness.", "The cut breaks 7.2 Nb–O (2.00 Å) and 7.2 Ti–O (2.01 Å) bonds per nm², for the two new faces together.", "The slab's two sides differ, so its energy and stress are their means, and any pair of numbers is in the order of the terminations.", "With a U, the d or f electrons at a face may have several states, and no other was sought.", "The slab is bare and stoichiometric. A learned potential (PET-OMat) chose its cut and starting positions, from which r²SCAN+U relaxed it, with its middle held. A reconstruction may have been missed, and no other thickness was tried.", "The remaining notes are on the crystal's structure and ground state.", "r²SCAN+U can choose the wrong magnetic order, or give one to a crystal that really has none."], "caution": "The crystal's structure or ground state is in some doubt; see the notes after the results.", "structure": {"cell": {"a": 4.66, "b": 2.983, "c": 9.328, "beta": 90.57}, "sites": [["Ti", "1a", 0, 0, 0], ["Ti", "2n", 0.496, 0.5, 0.759], ["Nb", "1c", 0, 0, 0.5], ["O", "2m", 0.2992, 0, 0.6553], ["O", "2m", 0.3103, 0, 0.1498], ["O", "2n", 0.1906, 0.5, 0.903], ["O", "2n", 0.2102, 0.5, 0.3974]], "relaxed_in": "r²SCAN+U (U = 1.4 eV on Ti)", "starting_structure": "a calculated one from the Materials Project", "slab": {"atoms": 24, "thickness_A": 18.7, "surface_cell": {"a": 2.98, "b": 4.66, "gamma": 90.0}}}, "values": {"mean_surface_energy_J_per_m2": 1.03, "work_function_eV": [4.49, 5.23], "mean_tensile_surface_stress_averaged_over_directions_N_per_m": -0.5, "outer_atoms_move_out_from_slab_middle_A": [{"O": 0.12}, {"O": 0.01}]}, "ground_state": {"method": "r²SCAN+U", "program": "dft", "energy_above_hull_meV_per_atom": 17, "magnetic_order": "ferromagnetic", "kind_of_order_is_decided_in_this_method": false}, "notes_on_the_results": {"notes": ["Another cut of this face gives 1.02 J/m², as the mean of its two sides.", "The remaining notes are on the crystal's structure and ground state.", "Another structure of this formula, one from the Materials Project in space group C2/m, lies 10 meV per atom below the crystal.", "The magnetic order is undecided, since the lowest states are too close to rank with confidence.", "The ground state's Fermi level lies about 0.6 eV above a gap of about 2.1 eV, with 1 electron between them for every 12 atoms.", "The crystal comes out as a metal with its U, which suits insulators: a U favours moments, and an order of charges or orbitals that would open a gap can be missed."]}, "run_times": {"this_property": ["The learned potential PET-OMat, first guess at the structure, which DFT may not use (12 atoms): 9 s on 4 vCPUs (AMD EPYC).", "The learned potential PET-OMat, screening and relaxations of candidate slabs, 3 runs (at most 96 atoms): from 71 s (1 face) to 4.7 min (14 faces) on 16 vCPUs, summing to 7.1 min.", "r²SCAN+U relaxation in a fixed cell, 4 runs (spin-polarised, cell with vacuum): from 84 s (24 atoms, 104 k-points, 6 steps) to 3.0 min (36 atoms, 52 k-points, 11 steps) on 16 vCPUs (AMD EPYC), summing to 7.9 min.", "r²SCAN+U single point, 7 runs (spin-polarised): from 37 s (12 atoms, 1,596 k-points) to 1.9 min (24 atoms, 228 k-points, cell with vacuum) on 16 vCPUs (AMD EPYC), summing to 9.2 min.", "Together these used 6.5 vCPU-hours.", "These runs were for 4 cuts of its faces together."]}}